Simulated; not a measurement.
{"formula": "ScTi2Al4", "space_group": "I4/mmm", "property": "relaxed structure and formation energy", "method": {"name": "r²SCAN", "program": "dft", "known_error": "On alloys and other crystals with few anions or none in our tests, it missed measured formation enthalpies by 0.05 eV per atom and volumes by 1.5% on average. Its competing phases and elements may have used any of our builds. Put on one zero, their energies agreed within 0.13 meV per atom in nine of ten, but about one magnetic run in fifty ended in another state."}, "notes": ["A learned potential took the relaxation's first steps, and DFT finished it. No distortion of lower symmetry was looked for, except any that an order of spins or orbitals brings, so the crystal may be unstable against one.", "The hull is built from a list of measured and predicted phases of these elements, in the same method. Most of those were relaxed by a learned potential and then loosely by DFT, which in a few left the potential's cell as it was.", "In our tests the cohesive energies of 22 transition metals missed by 0.4 eV per atom on average, and a compound carries its elements' errors in proportion.", "The states at the Fermi level are averaged over about 0.1 eV.", "The formation energy is relative to hcp Sc (ferromagnetic in r²SCAN, unlike the real metal; the moments lower that metal by about 40 meV per Sc atom), ω-Ti (lower in r²SCAN than its usual form) and fcc Al.", "Our list of phases has no other structure of this formula, so none was compared.", "r²SCAN can give a metal moments that are too large, or that the real one lacks, and can choose the wrong order."], "values": {"formation_energy_eV_per_atom": -0.451, "energy_above_hull_meV_per_atom": 30, "cohesive_energy_eV_per_atom": 4.42, "band_gap_eV": 0.0, "states_at_fermi_level_per_eV_per_atom": 0.59, "unenhanced_sommerfeld_coefficient_mJ_per_K2_per_mol_of_atoms": 1.39, "density_g_per_cm3": 3.37, "volume_Å3_per_atom": 17.5, "magnetic_order": "antiferromagnetic", "kind_of_order_is_decided_in_this_method": true, "net_moment_μB_per_formula_unit": 0.0, "dimensions_of_bonding": 3, "is_polar": false, "nearest_neighbours_Å": {"Al–Al": 2.66, "Ti–Ti": 2.71, "Sc–Al": 2.88}, "neighbours": {"Sc": "12 Al (4 at 2.88 and 8 at 3.30 Å)", "Ti": "2 Ti at 2.71 Å and 8 Al at 2.78 Å", "Al": "4 Al (2 at 2.66 and 2 at 2.89 Å), 4 Ti at 2.78 Å and 3 Sc (1 at 2.88 and 2 at 3.30 Å)"}, "shortest_distances_of_other_pairs_Å": {"Sc–Ti": 3.63}, "lowest_mixture_of_other_formulas": [{"formula": "TiAl", "space_group": "P4/mmm", "share_of_atoms": 0.571, "formation_energy_eV_per_atom": -0.444, "structure_is_from": "the Materials Project"}, {"formula": "ScAl2", "space_group": "Fd-3m", "share_of_atoms": 0.429, "formation_energy_eV_per_atom": -0.53, "structure_is_from": "the Materials Project"}], "energy_above_that_mixture_meV_per_atom": 30}, "structure": {"cell": {"a": 6.727, "c": 5.416}, "sites": [["Sc", "2a", 0, 0, 0], ["Ti", "4d", 0, 0.5, 0.25], ["Al", "8h", 0.3025, 0.3025, 0]], "relaxed_in": "r²SCAN", "before_relaxation": {"source": "a calculated one from the Alexandria database", "space_group": "I4/mmm", "cell": {"a": 6.753, "c": 5.399}, "sites": [["Sc", "2a", 0, 0, 0], ["Ti", "4d", 0, 0.5, 0.25], ["Al", "8h", 0.3013, 0.3013, 0]]}}, "notes_on_the_results": {"notes": ["The relaxed crystal is itself among the listed phases, one built by analogy with a form of ScTi₂Ga₄."]}, "run_times": {"relaxation_and_ground_state": ["The learned potential PET-MAD, first guess at the structure, which DFT may not use (7 atoms): 17 s on 4 vCPUs (Intel Xeon).", "r²SCAN single point, 7 runs: from 8 s (7 atoms, 256 k-points, light settings) to 51 s (7 atoms, 9×9×9 k-mesh, spin-polarised) on 4 vCPUs (Intel Xeon), summing to 2.8 min.", "r²SCAN single point, 5 runs (spin-polarised): from 6 s (14 atoms, 128 k-points, light settings) to 20 s (14 atoms, 360 k-points) on 16 vCPUs, summing to 53 s.", "r²SCAN relaxation (7 atoms, 7×7×7 k-mesh, spin-polarised, 6 steps): 10 s on 16 vCPUs (Intel Xeon).", "r²SCAN single point, 3 runs (spin-polarised, light settings): from 41 s to 2.5 min (both of those: 14 atoms, 128 k-points) on 4 vCPUs (Intel Xeon), summing to 4.8 min.", "r²SCAN single point with band energies (14 atoms, 360 k-points, bands at 106 k-points, spin-polarised): 40 s on 16 vCPUs (Intel Xeon).", "Together these used 59 vCPU-minutes."]}}